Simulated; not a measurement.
{"formula": "MgZnSe2", "space_group": "P-4m2", "property": "a dopant's or impurity's charge states, levels and formation energy", "of": {"defect": "Pt on Zn's site"}, "series": ["Guests on Zn's site in MgZnSe2 (P-4m2)", "Pt on Zn's site in different crystals"], "results": {"r²SCAN+rVV10": {"method": {"name": "r²SCAN+rVV10 supercell at one k-point, searched from several starting structures in PBEsol, corrected for its size, and set against HSE06's band edges, with the energies of the states that are stable or nearly so from a larger supercell of 96 atoms", "program": "VASP 6.6.1 for the supercells and the alignment of the band edges, and our DFT code for the host's permittivities, gap in HSE06 and competing phases, with our own scripts for the search, the relaxations and the size correction", "known_error": "As it's run here, against 33 measured levels of 4d and 5d metals on a site (21 in Si or Ge), this method was 0.18 eV off on average, or 14% of the gap (35% at worst), and mostly too high, where guessing mid-gap is 26% off. Any that it didn't find in the gap (5) count as at its edge. That passed our mark. The tests of the method as it's run here weren't blind: the calculation, and our rules for which values count, were refined after results on those cases had been seen, though nothing was fitted to them. Formation energies were checked only for 8 interstitial 3d metals in Si, and were 0.43 eV (16%) from measured ones on average, and mostly too low.", "formation_energies": "They are VASP's, all raised by 0.05 eV, which is our DFT code's difference from it on single points at a charge of 0, each with its own elements. That is because VASP's PAW files here are lighter."}, "values": {"host_band_gap_in_HSE06_eV": 2.94, "stable_charges": [2, 1, 0, -1, -2], "transition_levels": [{"charges": "+2/+1", "above_valence_band_eV": 0.03, "below_conduction_band_eV": 2.91}, {"charges": "+1/0", "above_valence_band_eV": 0.8, "below_conduction_band_eV": 2.14}, {"charges": "0/-1", "above_valence_band_eV": 1.79, "below_conduction_band_eV": 1.15}, {"charges": "-1/-2", "above_valence_band_eV": 2.43, "below_conduction_band_eV": 0.51}], "formation_energy_with_fermi_level_at_valence_band_top_eV": {"+3": 1.85, "+2": 1.34, "+1": 1.37, "0": 2.17, "-1": 3.96, "-2": 6.39}, "formation_energy_with_fermi_level_in_mid_gap_eV": 2.17, "growth_for_these_energies": {"favours_the_defect": "most", "chemical_potentials_from_elements_at_0_K_eV": {"Pt": -0.2, "Zn": -1.09}, "in_equilibrium_with": ["the phases into which the crystal would decompose, in its place", "solid Pt₅Se₄ from the Materials Project", "solid PtSe₂ from the Materials Project", "solid ZnSe from the Materials Project"]}, "unpaired_electrons": {"+2": 2, "+1": null, "0": 2, "-1": 1, "-2": 0}, "capture_of_a_carrier": {"charge_before": -1, "captures": "hole", "zero_phonon_line_eV": 1.79, "relaxation_energy_eV": 0.78, "mean_phonon_energy_meV": 15, "huang_rhys_factor": 51.8, "classical_barrier_to_nonradiative_capture_eV": 0.32, "emission_peak_if_radiative_eV": 1.01, "emission_width_at_300_K_eV": 0.48}}, "bader_charges": {"method": "Bader's partition of r²SCAN+rVV10's density in our DFT code, on VASP's structures and spins, in units of e. They are usually much smaller than formal charges.", "by_the_cell's_charge": {"+2": {"guest": 0.17, "atom_that_it_replaces": 0.85, "nearest_neighbours": [{"element": "Se", "count": 4, "mean_charge": -0.82, "in_the_perfect_crystal": -1.25}]}, "+1": {"guest": 0.2, "atom_that_it_replaces": 0.85, "nearest_neighbours": [{"element": "Se", "count": 4, "mean_charge": -0.95, "in_the_perfect_crystal": -1.25}]}, "0": {"guest": 0.09, "atom_that_it_replaces": 0.85, "nearest_neighbours": [{"element": "Se", "count": 4, "mean_charge": -1.06, "in_the_perfect_crystal": -1.25}]}, "−1": {"guest": -0.21, "atom_that_it_replaces": 0.85, "nearest_neighbours": [{"element": "Se", "count": 3, "mean_charge": -1.11, "in_the_perfect_crystal": -1.25}]}, "−2": {"guest": -0.7, "atom_that_it_replaces": 0.85, "nearest_neighbours": [{"element": "Mg", "count": 2, "mean_charge": 1.65, "in_the_perfect_crystal": 1.65}, {"element": "Se", "count": 2, "mean_charge": -1.12, "in_the_perfect_crystal": -1.25}]}}}, "second_code": {"method": "Our DFT code repeated the stable states in r²SCAN+rVV10 as single points on VASP's structures and spins, with its own PAW files and its own energies of the elements. It then searched each for a lower electronic state, with the spin free and the atoms held. The structures, the band edges, any change in a larger supercell and any hydrogen-like estimate are taken from the first calculation, so those aren't checked.", "levels_above_valence_band": {"(+2/+1)": {"VASP_eV": 0.03, "dft_eV": 0.05, "difference_as_percent_of_the_gap": 0.6}, "(+1/0)": {"VASP_eV": 0.8, "dft_eV": 0.8, "difference_as_percent_of_the_gap": 0.2}, "(0/−1)": {"VASP_eV": 1.79, "dft_eV": 1.79, "difference_as_percent_of_the_gap": 0.0}, "(−1/−2)": {"VASP_eV": 2.43, "dft_eV": 2.44, "difference_as_percent_of_the_gap": 0.3}}, "formation_energy_from_the_elements_in_mid_gap": {"VASP_eV": 3.02, "dft_eV": 3.06, "difference_as_percent": 1.5}, "search_by_charge": {"+2": "It found no state more than 0.05 eV lower.", "+1": "It found no state more than 0.05 eV lower.", "0": "It found no state more than 0.05 eV lower.", "−1": "It found no state more than 0.05 eV lower.", "−2": "It found no state more than 0.05 eV lower."}}, "g0w0": {"method": "Our DFT code ran G₀W₀ from r²SCAN, without spin–orbit coupling, on the host's own cell, with a k-mesh of 4×4×3, and on the defect's closed shells, with the supercell's 48 sites and one k-point. A closed shell's quasiparticle gives the level with the atoms held, and our own code corrects that for the cell's size, taking its charge as a point. VASP's energy of the relaxation that follows is added where an electron leaves, and subtracted where one arrives. A level that takes several electrons at once is the mean of its steps. These levels weren't converged in the cell's size or checked against measurements, and a d or f level can depend strongly on the functional from which G₀W₀ starts.", "host's_gap_eV": 3.52, "levels": {"(−1/−2)": {"r²SCAN+rVV10's_level_as_percent_of_HSE06's_gap": 83, "G₀W₀'s_level_above_its_valence_band_eV": 2.76, "as_percent_of_its_gap": 78, "steps": [{"from_charge": -2, "to_charge": -1, "G₀W₀'s_level_with_the_atoms_held_eV": 2.0, "r²SCAN+rVV10's_relaxation_energy_eV": 0.83, "change_in_a_larger_supercell_eV": -0.07}]}}}}, "HSE06": {"method": {"name": "HSE06 supercell at one k-point, with the atoms relaxed from where r²SCAN+rVV10 left them after a search in PBEsol, and corrected for its size, with r²SCAN+rVV10's changes of energy in a larger supercell of 96 atoms", "program": "Our DFT code, after the semilocal runs in VASP 6.6.1, with our own scripts for the search, the relaxations and the size correction", "known_error": "As it's run here, against 33 measured levels of 4d and 5d metals on a site (21 in Si or Ge), this method was 0.12 eV off on average, or 10% of the gap (32% at worst), and mostly too high, where guessing mid-gap is 26% off. Any that it didn't find in the gap (6) count as at its edge. That passed our mark. The tests of the method as it's run here weren't blind: the calculation, and our rules for which values count, were refined after results on those cases had been seen, though nothing was fitted to them."}, "values": {"host_band_gap_eV": 2.94, "stable_charges": [1, 0, -1, -2], "transition_levels": [{"charges": "+1/0", "above_valence_band_eV": 0.68, "below_conduction_band_eV": 2.26}, {"charges": "0/-1", "above_valence_band_eV": 1.79, "below_conduction_band_eV": 1.15}, {"charges": "-1/-2", "above_valence_band_eV": 2.55, "below_conduction_band_eV": 0.39}], "capture_of_a_carrier": {"charge_before": -1, "captures": "hole", "zero_phonon_line_eV": 1.79, "relaxation_energy_eV": 0.9, "mean_phonon_energy_meV": 16, "huang_rhys_factor": 56.1, "classical_barrier_to_nonradiative_capture_eV": 0.22, "emission_peak_if_radiative_eV": 0.89, "emission_width_at_300_K_eV": 0.52}}}, "DD-RSH-CAM": {"method": {"name": "DD-RSH-CAM supercell at one k-point, with the atoms relaxed from where r²SCAN+rVV10 left them after a search in PBEsol, and corrected for its size, with r²SCAN+rVV10's changes of energy in a larger supercell of 96 atoms", "program": "Our DFT code, after the semilocal runs in VASP 6.6.1, with our own scripts for the search, the relaxations and the size correction", "known_error": "As it's run here, against 31 measured levels of 4d and 5d metals on a site (21 in Si or Ge), this method was 0.17 eV off on average, or 13% of the gap (32% at worst), and mostly too high, where guessing mid-gap is 25% off. Any that it didn't find in the gap (6) count as at its edge. That passed our mark. It gave no value for 2 more. The tests of the method as it's run here weren't blind: the calculation, and our rules for which values count, were refined after results on those cases had been seen, though nothing was fitted to them."}, "values": {"host_band_gap_eV": 3.75, "stable_charges": [2, 1, 0, -1, -2], "transition_levels": [{"charges": "+2/+1", "above_valence_band_eV": 0.05, "below_conduction_band_eV": 3.71}, {"charges": "+1/0", "above_valence_band_eV": 0.98, "below_conduction_band_eV": 2.77}, {"charges": "0/-1", "above_valence_band_eV": 2.25, "below_conduction_band_eV": 1.5}, {"charges": "-1/-2", "above_valence_band_eV": 3.15, "below_conduction_band_eV": 0.61}], "capture_of_a_carrier": {"charge_before": -1, "captures": "hole", "zero_phonon_line_eV": 2.25, "relaxation_energy_eV": 0.96, "mean_phonon_energy_meV": 17, "huang_rhys_factor": 57.0, "classical_barrier_to_nonradiative_capture_eV": 0.43, "emission_peak_if_radiative_eV": 1.29, "emission_width_at_300_K_eV": 0.53}}}}, "agreement": "The functionals r²SCAN+rVV10, HSE06 and DD-RSH-CAM agree that this defect can turn positive (a donor level) or negative (an acceptor level), but not on its charges: in r²SCAN+rVV10 and DD-RSH-CAM it is stable at a charge of +2, +1, 0, −1 and −2; in HSE06 at +1, 0, −1 and −2. A level counts here however deep it is, and needn't dope the crystal. Of the levels that can be compared, (+1/0) differs most: r²SCAN+rVV10, HSE06 and DD-RSH-CAM put it 27%, 23% and 26% of the way up their gaps, and differ by 4% of the gap. These results aren't independent: the hybrids start from r²SCAN+rVV10's structures and spins, or from each other's, and try no other charge, and r²SCAN+rVV10 takes HSE06's band edges.", "formation_energy_from_the_elements_in_mid_gap": {"about": "The guest comes from its element at 0 K, and any atom that it replaces returns to its own, so no compound limits their chemical potentials. The Fermi level is in the middle of HSE06's gap, and each method has its own lowest charge there. The elements have r²SCAN's structures and magnetic orders in each method, but for weak moments and moves worth under 0.05 eV, and any change that r²SCAN found in a larger supercell is added in each. Unless it's noted otherwise, the r²SCAN and rev-vdW-DF2 values are VASP's, shifted by our DFT code's difference from it on single points in r²SCAN. The HSE06 value comes from the same code and supercells as its levels, with no dispersion forces. The rev-vdW-DF2 value comes from single points in VASP on r²SCAN's structures and spins, at each charge within 0.5 eV of the lowest in r²SCAN. HSE06's and rev-vdW-DF2's formation energies haven't been checked against measurements. HSE06's value rests on elemental Pt, and a hybrid is poorly suited to a metal with partly filled d bands.", "r²SCAN+rVV10": {"program": "VASP, shifted towards our DFT code", "charge": 0, "energy_eV": 3.06}, "HSE06": {"program": "our DFT code", "charge": 0, "energy_eV": 2.8, "by_charge_with_fermi_level_at_valence_band_top_eV": {"+1": 2.12, "0": 2.8, "−1": 4.59, "−2": 7.14}}, "rev-vdW-DF2": {"program": "VASP, shifted towards our DFT code", "charge": 0, "energy_eV": 3.02}, "agreement": {"on_the_sign": "they agree", "spread_eV": 0.26, "spread_as_percent_of_the_mean_size": 9}}, "explaining_quantities": {"about": "These are for the first supercell, and the charges that came out stable, except those whose energy is only an estimate. Each functional relaxes from the last one's structure, and stops once it's predicted to gain under 8 meV more (16 in r²SCAN, after its first step), so distances may be a few hundredths of an Å off its own minimum, or still the last one's. One k-point can split bonds that should be equal, by as much as 6% for a soft centre in a narrow gap, and so a splitting of that size doesn't show a real distortion. A guest's move off its site may be false too. Orbitals are Kohn–Sham ones at the supercell's one k-point, which misses the band edges, and count from that functional's own valence-band top with no correction for the cell's charge, so they aren't transition levels. The nearest atoms needn't all be bonded.", "host_band_edges_on_r²SCAN+rVV10's_structure_with_the_mean_potentials_aligned": {"r²SCAN+rVV10": {"valence_band_top_eV": 0.0, "conduction_band_bottom_eV": 2.42}, "HSE06": {"valence_band_top_eV": -0.35, "conduction_band_bottom_eV": 2.6}}, "host_static_permittivity_in_r²SCAN_principal_values": [7.8, 8.1, 8.1], "r²SCAN+rVV10": {"moments_and_shares": "within VASP's atomic spheres", "nearest_atoms_of_the_replaced_atom_Å": {"Se": [2.47, 2.47, 2.47, 2.47]}, "by_charge": {"+2": {"no_atom_moved_in_this_functional": true, "nearest_atoms_Å": {"Se": [2.43, 2.43, 2.43, 2.44]}, "guest_off_its_site_Å": 0.04, "largest_move_of_a_host_atom_Å": 0.25, "the_cell's_moment_μB": 2, "moment_on_the_guest_μB": 0.62, "highest_filled_orbital": {"eV": -0.08, "percent_on_the_guest": 26}, "lowest_empty_orbital": {"eV": 0.31, "percent_on_the_guest": 41}}, "+1": {"is_settled": false, "nearest_atoms_Å": {"Se": [2.49, 2.49, 2.49, 2.5]}, "guest_off_its_site_Å": 0.01, "largest_move_of_a_host_atom_Å": 0.1, "the_cell's_moment_μB": 3, "moment_on_the_guest_μB": 1.19, "highest_filled_orbital": {"eV": 0.06, "percent_on_the_guest": 31}, "lowest_empty_orbital": {"eV": 0.79, "percent_on_the_guest": 53}}, "0": {"nearest_atoms_Å": {"Se": [2.48, 2.48, 2.58, 2.58]}, "guest_off_its_site_Å": 0.36, "largest_move_of_a_host_atom_Å": 0.25, "the_cell's_moment_μB": 2, "moment_on_the_guest_μB": 0.95, "highest_filled_orbital": {"eV": 0.57, "percent_on_the_guest": 51}, "lowest_empty_orbital": {"eV": 1.38, "percent_on_the_guest": 62}}, "-1": {"nearest_atoms_Å": {"Se": [2.44, 2.45, 2.58, 3.19]}, "guest_off_its_site_Å": 0.93, "largest_move_of_a_host_atom_Å": 0.33, "the_cell's_moment_μB": 1, "moment_on_the_guest_μB": 0.52, "highest_filled_orbital": {"eV": 0.93, "percent_on_the_guest": 54}, "lowest_empty_orbital": {"eV": 1.88, "percent_on_the_guest": 66}}, "-2": {"nearest_atoms_Å": {"Se": [2.43, 2.45], "Mg": [2.88, 2.94]}, "guest_off_its_site_Å": 1.29, "largest_move_of_a_host_atom_Å": 0.52, "the_cell's_moment_μB": 0, "highest_filled_orbital": {"eV": 1.1, "percent_on_the_guest": 63}, "lowest_empty_orbital": {"eV": 3.44, "percent_on_the_guest": 7}}}}, "HSE06": {"moments_and_shares": "Hirshfeld's and Voronoi's, in our DFT code", "nearest_atoms_of_the_replaced_atom_Å": {"Se": [2.47, 2.47, 2.47, 2.47]}, "by_charge": {"+1": {"nearest_atoms_Å": {"Se": [2.45, 2.46, 2.46, 2.46]}, "guest_off_its_site_Å": 0.01, "largest_move_of_a_host_atom_Å": 0.08, "the_cell's_moment_μB": 3, "moment_on_the_guest_μB": 1.3, "highest_filled_orbital": {"eV": 0.02, "percent_on_the_guest": 20}, "lowest_empty_orbital": {"eV": 1.39, "percent_on_the_guest": 41}}, "0": {"nearest_atoms_Å": {"Se": [2.46, 2.46, 2.53, 2.54]}, "guest_off_its_site_Å": 0.34, "largest_move_of_a_host_atom_Å": 0.21, "the_cell's_moment_μB": 2, "moment_on_the_guest_μB": 1.04, "highest_filled_orbital": {"eV": 0.51, "percent_on_the_guest": 32}, "lowest_empty_orbital": {"eV": 2.06, "percent_on_the_guest": 49}}, "-1": {"nearest_atoms_Å": {"Se": [2.42, 2.42, 2.54, 3.18]}, "guest_off_its_site_Å": 0.91, "largest_move_of_a_host_atom_Å": 0.29, "the_cell's_moment_μB": 1, "moment_on_the_guest_μB": 0.57, "highest_filled_orbital": {"eV": 0.98, "percent_on_the_guest": 38}, "lowest_empty_orbital": {"eV": 2.68, "percent_on_the_guest": 50}}, "-2": {"nearest_atoms_Å": {"Se": [2.4, 2.42], "Mg": [2.88, 2.94]}, "guest_off_its_site_Å": 1.29, "largest_move_of_a_host_atom_Å": 0.5, "the_cell's_moment_μB": 0, "highest_filled_orbital": {"eV": 1.12, "percent_on_the_guest": 44}, "lowest_empty_orbital": {"eV": 4.03, "percent_on_the_guest": 4}}}}, "DD-RSH-CAM": {"moments_and_shares": "Hirshfeld's and Voronoi's, in our DFT code", "nearest_atoms_of_the_replaced_atom_Å": {"Se": [2.48, 2.48, 2.48, 2.48]}, "by_charge": {"+2": {"nearest_atoms_Å": {"Se": [2.41, 2.42, 2.42, 2.42]}, "guest_off_its_site_Å": 0.03, "largest_move_of_a_host_atom_Å": 0.27, "the_cell's_moment_μB": 2, "moment_on_the_guest_μB": 0.74, "highest_filled_orbital": {"eV": -0.2, "percent_on_the_guest": 12}, "lowest_empty_orbital": {"eV": 1.42, "percent_on_the_guest": 32}}, "+1": {"nearest_atoms_Å": {"Se": [2.47, 2.47, 2.47, 2.47]}, "guest_off_its_site_Å": 0.01, "largest_move_of_a_host_atom_Å": 0.09, "the_cell's_moment_μB": 3, "moment_on_the_guest_μB": 1.38, "highest_filled_orbital": {"eV": -0.1, "percent_on_the_guest": 14}, "lowest_empty_orbital": {"eV": 2.12, "percent_on_the_guest": 42}}, "0": {"nearest_atoms_Å": {"Se": [2.48, 2.49, 2.54, 2.55]}, "guest_off_its_site_Å": 0.32, "largest_move_of_a_host_atom_Å": 0.22, "the_cell's_moment_μB": 2, "moment_on_the_guest_μB": 1.15, "highest_filled_orbital": {"eV": 0.41, "percent_on_the_guest": 27}, "lowest_empty_orbital": {"eV": 2.95, "percent_on_the_guest": 52}}, "-1": {"nearest_atoms_Å": {"Se": [2.42, 2.42, 2.55, 3.18]}, "guest_off_its_site_Å": 0.9, "largest_move_of_a_host_atom_Å": 0.29, "the_cell's_moment_μB": 1, "moment_on_the_guest_μB": 0.64, "highest_filled_orbital": {"eV": 0.96, "percent_on_the_guest": 34}, "lowest_empty_orbital": {"eV": 3.68, "percent_on_the_guest": 52}}, "-2": {"nearest_atoms_Å": {"Se": [2.39, 2.42], "Mg": [2.89, 2.94]}, "guest_off_its_site_Å": 1.31, "largest_move_of_a_host_atom_Å": 0.51, "the_cell's_moment_μB": 0, "highest_filled_orbital": {"eV": 1.28, "percent_on_the_guest": 44}, "lowest_empty_orbital": {"eV": 4.86, "percent_on_the_guest": 3}}}}}, "structure": {"host": {"relaxed_in": "r²SCAN+rVV10", "relaxed_by": "our DFT code", "cell": {"a": 4.081, "c": 5.816}, "sites": [["Mg", "1a", 0, 0, 0], ["Zn", "1c", 0.5, 0.5, 0.5], ["Se", "2g", 0, 0.5, 0.2628]], "starting_structure": "an ordered model of a disordered alloy, made by putting other elements into a structure from the Materials Project or the Crystallography Open Database and relaxing it with the learned potential PET-OMat"}, "defect_in_r²SCAN+rVV10": {"supercell_vectors_Å": [[-4.081, -8.161, -5.816], [4.081, -8.161, 5.816], [-8.161, 4.081, 5.816]], "the_16_nearest_atoms_from_the_guest_by_charge_Å": {"+2": [["Se", 2.14, 0.02, -1.15], ["Se", -2.13, 0.02, -1.17], ["Se", -0.03, -2.12, 1.2], ["Se", -0.02, 2.12, 1.21], ["Mg", 2.03, -2.05, -2.79], ["Mg", -2.01, -2.04, -2.85], ["Mg", 2.05, 1.99, 2.86], ["Mg", 2.05, -2.01, 2.85], ["Mg", -2.01, 2.07, -2.86], ["Mg", 2.05, 2.08, -2.82], ["Mg", -2.05, 2.0, 2.91], ["Mg", -2.06, -2.04, 2.91], ["Zn", -4.25, 0.02, 0.18], ["Zn", 0.02, -4.27, -0.12], ["Zn", -0.01, 4.27, -0.11], ["Zn", 4.3, -0.02, 0.16]], "+1, not settled": [["Se", 2.08, 0.01, -1.37], ["Se", -0.01, -2.09, 1.36], ["Se", -2.08, 0.01, -1.38], ["Se", 0.0, 2.09, 1.36], ["Mg", 2.07, -2.03, 2.91], ["Mg", 2.07, 2.02, 2.91], ["Mg", 2.04, -2.07, -2.92], ["Mg", -2.07, 2.03, 2.92], ["Mg", -2.02, -2.07, -2.93], ["Mg", -2.08, -2.04, 2.92], ["Mg", 2.04, 2.08, -2.92], ["Mg", -2.02, 2.08, -2.94], ["Zn", -4.13, 0.0, 0.05], ["Zn", 0.01, -4.15, -0.07], ["Zn", 4.15, -0.01, 0.05], ["Zn", 0.0, 4.15, -0.06]], "0": [["Se", -2.27, 0.01, -1.0], ["Se", 2.29, 0.01, -0.97], ["Se", 0.0, 1.99, 1.65], ["Se", 0.01, -1.99, 1.65], ["Mg", 2.05, -2.03, -2.48], ["Mg", -2.04, 2.04, -2.54], ["Mg", 2.08, 2.04, -2.51], ["Mg", -2.06, -2.03, -2.53], ["Zn", -0.04, 4.08, 0.34], ["Zn", 0.02, -4.08, 0.33], ["Zn", -4.24, 0.0, 0.43], ["Mg", 2.04, 2.0, 3.21], ["Mg", -2.01, -2.02, 3.22], ["Mg", -2.03, 2.0, 3.22], ["Zn", 4.29, -0.02, 0.42], ["Mg", 2.05, -2.02, 3.21]], "-1": [["Se", 2.35, -0.34, -0.56], ["Se", -2.35, -0.37, -0.57], ["Se", -0.02, 1.59, 2.03], ["Se", -0.02, -2.38, 2.12], ["Mg", 1.9, 1.65, -1.99], ["Mg", -1.96, 1.64, -2.0], ["Mg", 1.99, -2.38, -2.0], ["Mg", -2.09, -2.43, -2.03], ["Zn", -0.06, 3.72, 0.85], ["Se", -0.02, 1.69, -3.66], ["Se", 2.0, 3.74, -0.52], ["Se", -0.04, -2.4, -3.55], ["Se", -2.09, 3.73, -0.55], ["Zn", -4.25, -0.39, 0.94], ["Zn", 4.27, -0.39, 0.91], ["Mg", 1.98, 1.6, 3.65]], "-2": [["Se", 2.42, -0.02, -0.16], ["Se", -2.44, -0.14, -0.14], ["Mg", 1.55, -1.91, -1.49], ["Mg", 1.65, 1.85, -1.58], ["Mg", -1.91, 1.84, -1.53], ["Se", -0.18, 1.91, 2.59], ["Se", -0.09, -2.05, 2.58], ["Mg", -2.12, -2.11, -1.61], ["Se", -0.15, 2.02, -3.36], ["Se", -0.22, -2.15, -3.31], ["Zn", -0.17, 3.97, 1.36], ["Se", 1.84, 3.96, -0.13], ["Zn", -0.08, -4.15, 1.41], ["Zn", 4.14, -0.06, 1.5], ["Se", 1.88, -4.08, -0.14], ["Zn", -4.29, -0.04, 1.43]]}}}, "notes": {"on all the methods": ["Charges from +4 to −2 were calculated, in a supercell of 48 atoms whose images lie 10.8 Å apart. There, at one mean-value k-point, away from Γ, VASP relaxed 82 defect structures with PBEsol, and then, with r²SCAN+rVV10, the best at each charge that the defect held. A relaxation stops, often at its first step in the second functional, once it is predicted to gain under 4 meV more in the first or 8 meV in the second (16 after its first step), and that gain is counted. One that runs out of steps may have up to 50 meV left. The size correction (after Kumagai and Oba) uses a static permittivity of 7.8 to 8.1 by axis. Of the structures in PBEsol, 44 began from random distortions, at charges of +2, +1, 0, −1 and −2. Where PBEsol left other forms near the best there, the lowest few were relaxed in r²SCAN+rVV10 too. Last, ten in PBEsol began from the best structure of a nearby charge. That stage found no clearly lower state that is counted. Since the first supercell's size can decide between close structures, two more of them, at charges of −1 and −2, were relaxed in r²SCAN+rVV10 in a larger one too. No clearly lower state came of that.", "Only the nearest neighbours are listed, so longer bonds may be left out.", "Every value leaves out spin–orbit coupling, which in r²SCAN+rVV10 narrows the host's gap by 0.12 eV (5%). It is strong in the 5d shell of Pt, so any level or spin that involves that shell is less sure.", "The host was relaxed with its symmetry kept. On a coarser k-mesh that both codes took, VASP's gap with the supercell's PAW files differs from our DFT code's in HSE06 by −0.015 eV (−0.5%), and in DD-RSH-CAM by −0.023 eV (−0.6%).", "DD-RSH-CAM's share of exact exchange comes from the electronic permittivity in r²SCAN, and wasn't made self-consistent. Fitted to the screening in the random-phase approximation on r²SCAN's bands, its inverse range is 1.19 Å⁻¹.", "The search can still miss a lower structure. In 91 settled defects of a random sample, twelve further random starting structures at each charge that they held lowered the least energy at some Fermi level by over 0.1 eV in 11, in r²SCAN's first supercell. The median of those falls was 0.4 eV (17% of the gap), and the largest 1.9 eV. Counting unstable charges too, 27 of 424 states fell by over 0.1 eV. This record's values include no such further random structures.", "To scale any error here, 0.1 eV is 3.4% of this crystal's gap in HSE06. The tests and other runs of ours that the methods' notes cite mostly used earlier builds of the programs."], "on r²SCAN+rVV10": ["Aligned by the mean electrostatic potential, HSE06's valence-band top lies 0.35 eV below r²SCAN+rVV10's, and its conduction-band bottom 0.18 eV above r²SCAN+rVV10's, whose gap is 2.42 eV with the supercell's settings. Unless it is said below, a deep level stays put while those edges move, so its depth changes by that edge's shift.", "With r²SCAN+rVV10, VASP also relaxed the states that are stable or nearly so in a larger supercell, of 96 atoms whose images lie 14.2 Å apart, and corrected them likewise. That changed their energies by −0.04 eV at +2, +0.05 eV at +1, −0.01 eV at 0, −0.04 eV at −1 and −0.11 eV at −2. The results include those changes, while the structures and the relaxation that follows a capture are the first cell's. Any other charge takes the change of the nearest one that was repeated. Counting from the valence-band top, the first cell alone gave (+1/0) at 0.86 eV; (0/−1) at 1.83 eV; (−1/−2) at 2.50 eV.", "At a charge of +2, with two unpaired electrons and 42% of the atoms' spin on one Pt, it has 4 Se at 2.43 Å, where Zn had 4 Se at 2.46 Å. At a charge of +1, with three unpaired electrons and 54% of the atoms' spin on one Pt, it has 4 Se at 2.49 Å, where Zn had 4 Se at 2.46 Å. At a charge of 0, with two unpaired electrons and 64% of the atoms' spin on one Pt, it has 4 Se at 2.48 to 2.58 Å, where Zn had 4 Se at 2.46 Å, and lies 0.4 Å off the site. At a charge of −1, with one unpaired electron and 70% of the atoms' spin on one Pt, it has 3 Se at 2.44 to 2.58 Å, where Zn had 4 Se at 2.46 Å (of which 1 Se is now 3.19 Å away), and lies 0.9 Å off the site. At a charge of −2, it has 2 Se at 2.43 to 2.45 Å and 2 Mg at 2.88 to 2.94 Å, where Zn had 4 Se at 2.46 Å (of which 2 Se are now 3.22 to 3.29 Å away), and lies 1.3 Å off the site.", "These energies put the crystal 29 meV per atom above its competing phases of other formulas, which is within the functional's error, so it is taken as level with them, which narrows the chemical potentials' range or fixes them.", "At a charge of −1 the defect can capture a hole from the valence-band top, which frees 1.79 eV. The atoms then move, by 8.8 amu^½ Å in mass-weighted distance, and give 0.78 eV to phonons, so the emission peaks at 1.01 eV. Of that relaxation, 0.12 eV is the correction for the cell's size, mostly for the ions' polarisation beyond it. The motion and its forces are only those within the cell. By the forces that set off that motion, the phonons' mean energy is 15 meV, and so the Huang–Rhys factor is 52. That makes the band 0.26 eV wide at half its height in the cold, and 0.48 eV at 300 K. The two states' parabolas cross 0.32 eV up, which is the classical barrier to capture without light. Any error in HSE06's gap passes into these energies. Stiff modes rule the phonons' mean energy, so the Huang–Rhys factor is a lower bound. This isn't the light of a transition within Pt's own d or f shells, which wasn't calculated. In our tests of an earlier version of this method in GaN, emission peaks were 0.15 to 0.9 eV too low, or 4 to 26% of its gap.", "Where Pt has a partly filled d or f shell, its levels are less sure, since r²SCAN misplaces such a shell. The spin isn't settled, since in the first supercell, with one unpaired electron the charge of +1 lies only about 0.13 eV higher than with three. That near the valence-band top, and at so high a charge, (+2/+1) may not lie in the gap at all, given the error of the correction for the cell's size.", "With the Fermi level at the valence-band top, the formation energy is 2.73 eV at a charge of +4. By these runs that charge is never stable, and in a larger cell the defect may not keep it.", "At a charge of +3, where it isn't stable, the last carriers may be the band's own, which only so small a cell holds near the defect. The size correction reaches 2.1 eV in the first supercell, so the energy at a charge of +3 is less sure. The level (+2/+1) lies inside r²SCAN's own valence band, and would leave the gap if it moved with that edge to HSE06's. HSE06 often makes so wide a gap too narrow, by a few tenths of an eV or, in the widest, by over 2 eV, so levels may lie further from one edge or both than is given, and one just inside the true gap may be missed. The edges' error also passes into the formation energies of charged states, and of those with a shallow or localised carrier.", "The chemical potentials rest on energies at 0 K in r²SCAN+rVV10, by our DFT code, of the elements, the host and any competing phases, each relaxed within its symmetry and searched for lower magnetic states in small cells. Those phases were picked from lists of known and predicted crystals by earlier calculations and learned potentials' estimates, so one may have been missed. Unmeasured cells that seem to be only the host with a little of the guest weren't counted."], "on HSE06": ["Our DFT code then relaxed the perfect cell and eight of the defect's structures in HSE06, on the same lattice but without dispersion forces. The perfect cell's atoms moved by up to 0.01 Å, which gained 0.00 eV, and the defect's structures were given the same moves beforehand. The valence-band top and the gap of 2.94 eV are HSE06's by our DFT code for the crystal's own cell, whose atoms were relaxed likewise, but on a k-mesh and with its symmetry kept. That hardly changed the gap.", "At each structure's end our DFT code searched for a lower electronic state, with the net spin free. The atoms were held in that search, so it can miss a state that is lower only once they have moved. For the states that count it found none more than 0.03 eV lower.", "With r²SCAN+rVV10, VASP also relaxed the states that are stable or nearly so in a larger supercell, of 96 atoms whose images lie 14.2 Å apart, and corrected them likewise. That changed their energies by −0.04 eV at +2, +0.05 eV at +1, −0.01 eV at 0, −0.04 eV at −1 and −0.11 eV at −2. HSE06 wasn't run in that cell, and its energies at those charges are given the same changes. Any other charge takes the change of the nearest one that was repeated.", "As the Fermi level rises through the gap, the defect's charge goes from +1 to 0, then −1, then −2. (+1/0) lies 0.68 eV above the valence-band top and 2.26 eV below the conduction-band bottom. (0/−1) lies 1.79 eV above the valence-band top and 1.15 eV below the conduction-band bottom. (−1/−2) lies 2.55 eV above the valence-band top and 0.39 eV below the conduction-band bottom.", "Counting from the valence-band top, the study from r²SCAN+rVV10's energies, in the same gap, has (+2/+1) at 0.03 eV; (+1/0) at 0.80 eV; (0/−1) at 1.79 eV; (−1/−2) at 2.43 eV.", "At a charge of +1, with three unpaired electrons and 43% of the atoms' spin on one Pt, it has 4 Se at 2.46 Å, where Zn had 4 Se at 2.47 Å. At a charge of 0, with two unpaired electrons and 52% of the atoms' spin on one Pt, it has 4 Se at 2.46 to 2.54 Å, where Zn had 4 Se at 2.47 Å, and lies 0.3 Å off the site. At a charge of −1, with one unpaired electron and 57% of the atoms' spin on one Pt, it has 3 Se at 2.42 to 2.54 Å, where Zn had 4 Se at 2.47 Å (of which 1 Se is now 3.18 Å away), and lies 0.9 Å off the site. At a charge of −2, it has 2 Se at 2.40 to 2.42 Å and 1 Mg at 2.88 Å, where Zn had 4 Se at 2.47 Å (of which 2 Se are now 3.23 to 3.30 Å away), and lies 1.3 Å off the site.", "The defect's own relaxation in HSE06 gained 0.07 eV at +4, 0.05 eV at +3, 0.02 eV at +2, 0.01 eV at +1, 0.01 eV at 0, 0.01 eV at −1 and 0.01 eV at −2.", "At a charge of −1 the defect can capture a hole from the valence-band top, which frees 1.79 eV. The atoms then move, by 8.9 amu^½ Å in mass-weighted distance, and give 0.90 eV to phonons, so the emission peaks at 0.89 eV. Of that relaxation, 0.12 eV is the correction for the cell's size, mostly for the ions' polarisation beyond it. The motion and its forces are only those within the cell. By the forces that set off that motion, the phonons' mean energy is 16 meV, and so the Huang–Rhys factor is 56. That makes the band 0.28 eV wide at half its height in the cold, and 0.52 eV at 300 K. The two states' parabolas cross 0.22 eV up, which is the classical barrier to capture without light. Any error in HSE06's gap passes into these energies. Stiff modes rule the phonons' mean energy, so the Huang–Rhys factor is a lower bound. This isn't the light of a transition within Pt's own d or f shells, which wasn't calculated. This hybrid's light, as it's calculated here, wasn't checked against measurement.", "Where Pt has a partly filled d or f shell, its levels are less sure, since its starting structures and spins come from semilocal functionals, and a hybrid too can misplace such a shell.", "HSE06 often makes so wide a gap too narrow, by a few tenths of an eV or, in the widest, by over 2 eV, so levels may lie further from one edge or both than is given, and one just inside the true gap may be missed.", "The search can miss holes that are trapped on separate anions, and the hybrid was given a further start for them only where its notes say so, on one choice of atoms. So a state with several holes may lie lower than any here, by some tenths of an eV or more, which would move or add levels on the valence band's side."], "on DD-RSH-CAM": ["Our DFT code then relaxed the perfect cell and eight of the defect's structures in DD-RSH-CAM, on the same lattice but without dispersion forces. The perfect cell's atoms moved by up to 0.02 Å, which gained 0.04 eV, and the defect's structures were given the same moves beforehand. The valence-band top and the gap of 3.75 eV are DD-RSH-CAM's by our DFT code for the crystal's own cell, whose atoms were relaxed likewise, but on a k-mesh and with its symmetry kept. That widened the gap by 0.01 eV. DD-RSH-CAM's share of exact exchange falls from 100% at short range to 19% at long range, which is the inverse of the crystal's electronic permittivity, and is half way between at 0.4 Å.", "At each structure's end our DFT code searched for a lower electronic state, with the net spin free. The atoms were held in that search, so it can miss a state that is lower only once they have moved. For the states that count it found none more than 0.03 eV lower.", "With r²SCAN+rVV10, VASP also relaxed the states that are stable or nearly so in a larger supercell, of 96 atoms whose images lie 14.2 Å apart, and corrected them likewise. That changed their energies by −0.04 eV at +2, +0.05 eV at +1, −0.01 eV at 0, −0.04 eV at −1 and −0.11 eV at −2. DD-RSH-CAM wasn't run in that cell, and its energies at those charges are given the same changes. Any other charge takes the change of the nearest one that was repeated.", "As the Fermi level rises through the gap, the defect's charge goes from +2 to +1, then 0, then −1, then −2. (+2/+1) lies 0.05 eV above the valence-band top and 3.71 eV below the conduction-band bottom. (+1/0) lies 0.98 eV above the valence-band top and 2.77 eV below the conduction-band bottom. (0/−1) lies 2.25 eV above the valence-band top and 1.50 eV below the conduction-band bottom. (−1/−2) lies 3.15 eV above the valence-band top and 0.61 eV below the conduction-band bottom.", "Counting from the valence-band top, the study from r²SCAN+rVV10's energies, in HSE06's gap of 2.9 eV, has (+2/+1) at 0.03 eV; (+1/0) at 0.80 eV; (0/−1) at 1.79 eV; (−1/−2) at 2.43 eV. That puts (+2/+1) 2.91 eV, (+1/0) 2.14 eV, (0/−1) 1.15 eV and (−1/−2) 0.51 eV below HSE06's conduction-band bottom.", "At a charge of +2, with two unpaired electrons and 37% of the atoms' spin on one Pt, it has 4 Se at 2.42 Å, where Zn had 4 Se at 2.47 Å. At a charge of +1, with three unpaired electrons and 46% of the atoms' spin on one Pt, it has 4 Se at 2.47 Å, where Zn had 4 Se at 2.47 Å. At a charge of 0, with two unpaired electrons and 58% of the atoms' spin on one Pt, it has 4 Se at 2.48 to 2.55 Å, where Zn had 4 Se at 2.47 Å, and lies 0.3 Å off the site. At a charge of −1, with one unpaired electron and 64% of the atoms' spin on one Pt, it has 3 Se at 2.42 to 2.55 Å, where Zn had 4 Se at 2.47 Å (of which 1 Se is now 3.18 Å away), and lies 0.9 Å off the site. At a charge of −2, it has 2 Se at 2.39 to 2.42 Å and 1 Mg at 2.89 Å, where Zn had 4 Se at 2.47 Å (of which 2 Se are now 3.26 to 3.33 Å away), and lies 1.3 Å off the site.", "The defect's own relaxation in DD-RSH-CAM gained 0.15 eV at +4, 0.11 eV at +3, 0.05 eV at +2, 0.03 eV at +1, 0.02 eV at 0, 0.02 eV at −1 and 0.03 eV at −2.", "At a charge of −1 the defect can capture a hole from the valence-band top, which frees 2.25 eV. The atoms then move, by 8.9 amu^½ Å in mass-weighted distance, and give 0.96 eV to phonons, so the emission peaks at 1.29 eV. Of that relaxation, 0.13 eV is the correction for the cell's size, mostly for the ions' polarisation beyond it. The motion and its forces are only those within the cell. By the forces that set off that motion, the phonons' mean energy is 17 meV, and so the Huang–Rhys factor is 57. That makes the band 0.30 eV wide at half its height in the cold, and 0.53 eV at 300 K. The two states' parabolas cross 0.43 eV up, which is the classical barrier to capture without light. Any error in DD-RSH-CAM's gap passes into these energies. Stiff modes rule the phonons' mean energy, so the Huang–Rhys factor is a lower bound. This isn't the light of a transition within Pt's own d or f shells, which wasn't calculated. This hybrid's light, as it's calculated here, wasn't checked against measurement.", "Where Pt has a partly filled d or f shell, its levels are less sure, since its starting structures and spins come from semilocal functionals, and a hybrid too can misplace such a shell. That near the valence-band top, and at so high a charge, (+2/+1) may not lie in the gap at all, given the error of the correction for the cell's size.", "The search can miss holes that are trapped on separate anions, and the hybrid was given a further start for them only where its notes say so, on one choice of atoms. So a state with several holes may lie lower than any here, by some tenths of an eV or more, which would move or add levels on the valence band's side."]}, "run_times": ["HSE06 single point, with a search for lower states, in our DFT code, 2 runs (48 atoms): 198 to 332 s each on 8 vCPUs (AMD EPYC, Intel Xeon).", "HSE06 relaxation, with a search for lower states, in our DFT code, 9 runs (48 atoms): 113 to 703 s each on 8 vCPUs (AMD EPYC, Intel Xeon).", "HSE06 band edges of the host in our DFT code, 2 runs (4 atoms): 7 to 9 s each on 16 vCPUs (AMD EPYC).", "HSE06 relaxation of the host's own cell in our DFT code (4 atoms): 27 s on 8 vCPUs (Intel Xeon).", "DD-RSH-CAM single point, with a search for lower states, in our DFT code, 2 runs (48 atoms): 247 to 819 s each on 8 vCPUs (AMD EPYC).", "DD-RSH-CAM relaxation, with a search for lower states, in our DFT code, 9 runs (48 atoms): 201 to 1,754 s each on 8 vCPUs (AMD EPYC, Intel Xeon).", "DD-RSH-CAM band edges of the host in our DFT code, 2 runs (4 atoms): 10 to 18 s each on 16 vCPUs (AMD EPYC).", "DD-RSH-CAM relaxation of the host's own cell in our DFT code (4 atoms): 16 s on 8 vCPUs (Intel Xeon).", "HSE06 single point of a reference in our DFT code, 2 runs (1 to 2 atoms): 9 to 24 s each on 8 vCPUs (AMD EPYC).", "r²SCAN+rVV10 single point, with a search for lower states, in our DFT code, 6 runs (48 atoms): 69 to 156 s each on 8 vCPUs (AMD EPYC, Intel Xeon).", "r²SCAN+rVV10 single point of a reference in our DFT code, 2 runs (1 to 2 atoms): 4 to 5 s each on 8 vCPUs (AMD EPYC).", "G₀W₀ of the host in our DFT code (4 atoms): 43 s on 16 vCPUs (Intel Xeon).", "G₀W₀ of a doped supercell in our DFT code (48 atoms): 507 s on 16 vCPUs (Intel Xeon)."]}